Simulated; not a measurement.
{"formula": "Ti3ZnN", "space_group": "Pm-3m", "property": "dilute substitutional solute", "of": {"solute": "Te"}, "method": {"name": "r²SCAN supercell, relaxed in a fixed cell and corrected for its strain", "program": "dft", "known_error": "In pure non-magnetic metals, plain r²SCAN missed 22 measured heats of solution by 0.13 eV on average and up to 0.5, 32 changes of volume by 0.6 Å³ and up to 3.8, with transition metals' the worst, and 18 bindings with a vacancy by 0.07 eV and up to 0.2, and all three heats at saturation were 0.3 to 0.7 eV too high; no compound was checked."}, "notes": ["One atom of Te took the place of one of Zn or Ti or N in a supercell of 60 atoms that repeats every 10.0 Å, and the atoms were relaxed in the fixed cell. Each of three unlike sites was calculated.", "Only the kinds of vacancy beside the solute were calculated, and the host's commonest may be another."], "structure": {"cell": {"a": 4.086}, "sites": [["Ti", "3c", 0, 0.5, 0.5], ["Zn", "1a", 0, 0, 0], ["N", "1b", 0.5, 0.5, 0.5]], "relaxed_in": "r²SCAN", "starting_structure": "a calculated one from the Alexandria database"}, "values": {"replaces": "Zn", "heat_of_solution_from_its_element_eV": 0.41, "chemical_potential_of_the_replaced_atom_for_that_heat_from_its_element_eV": -0.54, "heat_of_solution_at_saturation_eV": 2.14, "change_of_volume_Å3_per_solute_atom": 4.6, "strongest_binding_with_a_neighbouring_vacancy_that_is_not_rare_at_that_chemical_potential_eV": 0.81, "that_vacancy_is_of": "Ti"}, "ground_state": {"method": "r²SCAN", "program": "dft", "energy_above_hull_meV_per_atom": 23, "magnetic_order": "none"}, "notes_on_the_results": {"notes": ["Its heat of solution on Zn is 0.41 eV, counted from trigonal Te (space group P3_121). That is for the growth of the host that favours the solute most, with a chemical potential, counted from the element at 0 K, of −0.54 eV for Zn, in equilibrium with elemental Ti and solid Ti₂N from the Materials Project. The heat would be 4.16 eV on Ti and 4.17 eV on N, in the growth that favours each. So those differences needn't be site preferences. The Te prefers the site of Zn to that of N by 3.75 eV where the host is grown poorest in Zn, the site of Zn to that of Ti by 3.58 eV where it is poorest in Ti, and the site of Zn to that of N by 3.76 eV where it is poorest in N. At saturation the heat on Zn is 2.14 eV, with chemical potentials, counted from the elements at 0 K, of −1.57 eV for Te and −0.37 eV for Zn, in equilibrium with solid Ti₂N from the Materials Project, solid Ti₅Te₄ from the Materials Project and solid Ti₃Zn₃N from the Materials Project. The higher the heat at saturation, the less dissolves.", "With the Te on Zn, relaxing moves the nearest atoms: 12 Ti by 0.03 Å outwards. The Te stays on the site, and as nearest neighbours has 12 Ti at 2.92 Å. By the cell's stress and the host's bulk modulus, each atom of Te would swell the crystal by 4.6 Å³, or 34% of a mean atom's volume. This state has no moments, and no run started with one on the solute.", "On Ti the Te would change the volume by +13.5 Å³, ends 1.07 Å off the site, and has 7 Ti at 2.56 to 3.01 Å, 2 N at 2.59 Å and 2 Zn at 2.65 Å. On N it would change the volume by +20.5 Å³, ends 2.16 Å off the site, and has 6 Ti at 2.49 to 2.77 Å, 2 Zn at 2.56 to 2.62 Å and 1 N at 2.96 Å.", "Its binding energy with a vacancy of Ti at 2.89 Å is 0.81 eV, so they attract. There the Te, which is on Zn, moves 0.02 Å away from the empty site. With other neighbours it is 0.36 eV for Zn at 4.09 Å. Each is counted from the solute and the vacancy in cells of their own, with every cell corrected for its strain. A lone vacancy takes 1.97 eV on Ti and 2.82 eV on Zn, in the growth for which the heat of solution is given. A kind that takes over 0.3 eV more than the cheapest is rare, and its binding doesn't count. The binding of 0.81 eV is counted from cells with net moments of 0.2 μB for the pair, 0.0 for the lone vacancy and 0.0 for the lone Te, which the real crystal may lack.", "No site between the atoms was calculated. Each cell was relaxed again after the Te, or a lone vacancy's neighbour, had been pushed 0.3 Å off its place, so that no symmetry could hold it. That lowered the cell's energy by 0.97 eV for the lone Te on Ti and 2.64 eV for the lone Te on N, and the results above are for those forms. A lower form may still have been missed. Zero-point motion and the entropy of vibrations are left out.", "The remaining notes are on the crystal's structure and ground state.", "The crystal lies 23 meV per atom above another structure of this formula, one from the Materials Project in space group Cmcm."]}, "run_times": {"this_property": ["Choice of a supercell: 3 s on 16 vCPUs (AMD EPYC).", "r²SCAN single point, 3 runs (5 atoms, 2,304 k-points): 27 to 29 s each on 4 vCPUs (Intel Xeon), summing to 83 s.", "r²SCAN single point, 18 runs: from 1.8 min (60 atoms, 3×3×3 k-mesh, spin-polarised) to 33 min (59 atoms, 192 k-points, spin-polarised) on 16 vCPUs, summing to 2.3 h.", "r²SCAN relaxation in a fixed cell, 26 runs (3×3×3 k-mesh): from 31 s (60 atoms, 5 steps) to 59 min (60 atoms, spin-polarised, 29 steps) on 16 vCPUs, summing to 2.0 h.", "Together these used 70 vCPU-hours.", "Its runs, timed or not, include those on the perfect crystal, but not any shared ones behind its elements' energies and its competing phases."]}}